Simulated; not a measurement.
{"formula": "Y2Pt3ZnAl4", "space_group": "P-4m2", "property": "orbital make-up of the electronic states", "method": {"name": "r²SCAN, with Löwdin's projections of the states", "program": "our DFT code", "known_error": "In our tests on 61 crystals, our DFT code and VASP agreed within 0.05 eV on a centre and 1 point on a share nine times in ten, but another choice of orbitals often changes a share by 10 to 60% of itself, and typically moves a centre by 0.1 eV, or by 0.3 for an early metal's d and 0.7 for a metal's p."}, "notes": ["Our DFT code projects the states on free atoms' orbitals, made orthogonal by Löwdin's method, and our own script averages over energy, so counts and shares are approximate.", "A shell's centre is the mean energy of the middle 80% of its filled states, over all its element's atoms, and its marks are the means around their 10% and 90% points. Its count includes its share of the bonds, so a formally empty shell has one too.", "In our tests against measurement (in arXiv:1505.05245 and arXiv:2007.11150), r²SCAN put the d states of Zn and Cd 1.6 to 3.2 eV too high.", "Energies are from the Fermi level, and states are counted down to −12 eV, or −17 for Y 4d, Zn 3d and Al 3p. A shell may have gaps between its marks, so its centre is a mean and needn't be a level. Weight in a distant band can pull a mark far out, and the centre too.", "Densities of states are of both spins, and are converged to about 5%, except beside narrow peaks and in dips. Those at the Fermi level are averaged over about 0.1 eV, so beside a steep edge they take in its tail.", "The rest of the states lies in shells that aren't named, such as most elements' outer s, or in no orbital, as between the atoms. Most metals' empty p shells aren't projected on, so their neighbours' counts and shares take in part of that weight.", "The d shell of Y is wide enough to take in part of the neighbours' states, so its weight in the filled states and at the Fermi level can be too high.", "These states are calculated without spin–orbit coupling, which would split Pt 5d."], "structure": {"cell": {"a": 4.167, "c": 10.556}, "sites": [["Y", "2g", 0, 0.5, 0.2508], ["Pt", "1a", 0, 0, 0], ["Pt", "2g", 0, 0.5, 0.6343], ["Zn", "1b", 0.5, 0.5, 0], ["Al", "1c", 0.5, 0.5, 0.5], ["Al", "1d", 0, 0, 0.5], ["Al", "2g", 0, 0.5, 0.8661]], "relaxed_in": "r²SCAN", "starting_structure": "a calculated one from the Alexandria database"}, "values": {"filled_shells": {"Y 4d": {"electrons_per_atom": 2.0, "centre_eV": -2.44, "lower_mark_eV": -6.3, "upper_mark_eV": -0.2}, "Pt 5d": {"electrons_per_atom": 9.1, "centre_eV": -3.92, "lower_mark_eV": -5.3, "upper_mark_eV": -2.4}, "Zn 3d": {"electrons_per_atom": 9.9, "centre_eV": -7.66, "lower_mark_eV": -7.9, "upper_mark_eV": -7.3}, "Al 3p": {"electrons_per_atom": 2.4, "centre_eV": -3.3, "lower_mark_eV": -7.1, "upper_mark_eV": -0.4}}, "states_at_the_fermi_level_per_eV_per_atom": 0.58, "mean_states_per_eV_per_atom_in_ranges_from_the_fermi_level": {"−1.5 to 0 eV": 0.49, "−0.3 to 0 eV": 0.58, "0 to 0.3 eV": 0.49, "0 to 1.5 eV": 0.38}, "shares_at_the_fermi_level_percent": {"Al 3p": 39, "Y 4d": 35, "Pt 5d": 15, "the rest": 12}, "states_at_the_fermi_level_per_eV_per_atom_of_its_element": {"Y 4d": 1.01, "Pt 5d": 0.29, "Zn 3d": 0.016, "Al 3p": 0.57}}, "ground_state": {"method": "r²SCAN", "program": "our DFT code", "energy_above_hull_meV_per_atom": 33, "magnetic_order": "none"}, "notes_on_the_results": {"notes": ["Within 1.5 eV of the Fermi level the density of states, per eV and atom and averaged over about 0.1 eV, is highest (0.59) at −0.05 eV. It stays above half of that from −1.93 to +1.13 eV, which reaches beyond those 1.5 eV. Within 1.5 eV of the Fermi level it is lowest (0.29) at +1.15 eV."]}, "run_times": {"this_property": ["Our DFT code, r²SCAN single point with density of states (10 atoms, 324 k-points, 1,792-point k-mesh for the density of states): 22 s on 16 vCPUs (AMD EPYC)."]}}